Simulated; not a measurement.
{"formula": "Cs2CaI3Br", "space_group": "Immm", "property": "refractive index and optical absorption", "method": {"name": "r²SCAN with spin–orbit coupling, by independent particles, with the shift that would give HSE06's gap without the coupling, and without excitons, local fields or phonons", "program": "dft", "known_error": "In our tests it missed 15 measured gaps of compounds of Tl, Pb or Bi by 0.4 eV on average, mostly too low, and eight refractive indices were 4% too high."}, "notes": ["Each transition is smeared by 0.1 eV, which limits how well an onset is placed.", "The onsets rest on HSE06's gap, which is too narrow in such halides, and leave out excitons, which lower a real edge and so take back part of that error. In our tests on five, that gap lay from 1.5 eV under the measured edge of absorption to 0.3 above it.", "The remaining notes are on the crystal's structure and ground state.", "The gap of a halide in r²SCAN+rVV10 is typically 25 to 35% too narrow, by our tests.", "With spin–orbit coupling a gap in r²SCAN+rVV10 is usually too narrow, so it needn't be nearer the real one than the gap without."], "structure": {"cell": {"a": 5.637, "b": 6.036, "c": 19.187}, "sites": [["Cs", "4i", 0, 0, 0.3601], ["Ca", "2a", 0, 0, 0], ["I", "2d", 0.5, 0, 0.5], ["I", "4i", 0, 0, 0.1629], ["Br", "2b", 0, 0.5, 0.5]], "relaxed_in": "r²SCAN+rVV10", "starting_structure": "a calculated one from the Alexandria database"}, "values": {"refractive_index_at_long_wavelengths": 1.77, "electronic_permittivity": 3.12, "refractive_index_at_589_nm": 1.81, "refractive_index_at_589_nm_by_polarisation": {"along a": 1.79, "along b": 1.81, "along c": 1.82}, "birefringence_at_long_wavelengths": 0.026, "birefringence_at_589_nm": 0.03, "abbe_number": 27, "onset_of_direct_absorption_at_1_per_μm_eV": 5.05, "onset_above_band_gap_eV": 0.19, "onset_of_direct_absorption_at_10_per_μm_eV": 5.38, "direct_absorption_at_589_nm_per_μm": 0, "efficiency_of_an_ideal_solar_cell_0.5_μm_thick_by_direct_absorption_percent": 0.0}, "ground_state": {"method": "r²SCAN+rVV10", "program": "dft", "energy_above_hull_meV_per_atom": 19, "magnetic_order": "none"}, "notes_on_the_results": {"notes": ["Every transition is moved up by 0.56 eV, which without the coupling would make the least direct gap 5.16 eV, as in HSE06. The coupling narrows r²SCAN's least direct gap by 0.31 eV, to 4.30 eV, which the shift makes 4.86 eV. It narrows r²SCAN's band gap by 0.22 eV, and the same change turns the 5.08 eV in HSE06 into 4.86 eV.", "Some polarisation reaches 1 per μm at 5.03 eV, and at 5.12 eV all of them do, a spread of 0.08 eV. By axis, it is first reached at 5.12 eV along a, 5.04 eV along b and 5.03 eV along c.", "Up to 12 eV, the mean ε₂, smoothed by 0.1 eV, has a peak of 4.7 at 7.2 eV.", "Without the coupling, by the same functional and shift, absorption would reach 1 per μm at 5.33 eV, which is 0.25 eV above its band gap of 5.08 eV; the index at 589 nm would be 1.80; the Abbe number would be 27.7; a film's efficiency would be 0.0%."]}, "run_times": {"this_property": ["r²SCAN single point, 2 runs (7 atoms): 8 s (32 k-points) and 16 s (144 k-points) on 4 vCPUs (Intel Xeon).", "r²SCAN single point with band energies, 2 runs (7 atoms, 32 k-points): 7 s (bands at 19 k-points) and 26 s (bands at 61 k-points) on 4 vCPUs.", "HSE06 single point with band energies (7 atoms, 15 k-points, bands at 7 k-points): 16 s on 16 vCPUs (Intel Xeon).", "r²SCAN+SOC single point with band energies (7 atoms, 32 k-points, with a search for the band edges over many further k-points): 11 s on 16 vCPUs (Intel Xeon).", "r²SCAN+SOC single point with independent-particle optics (7 atoms, 72 k-points, 1,944-point k-mesh for the optics, 204 bands): 6.2 min on 16 vCPUs (Intel Xeon).", "r²SCAN single point with independent-particle optics (7 atoms, 72 k-points, 1,944-point k-mesh for the optics, 102 bands): 38 s on 16 vCPUs (AMD EPYC).", "r²SCAN single point with independent-particle optics (7 atoms, 64 k-points, 102 bands, k·p interpolation between the k-points): 32 s on 4 vCPUs (AMD EPYC).", "Together these used 2.0 vCPU-hours."]}}